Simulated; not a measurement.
{"material": "amorphous Hf₇₄Al₁₉Si₇ oxide", "nominal_atomic_percent": {"Al": 6.54, "Hf": 25.47, "O": 65.58, "Si": 2.41}, "how_its_cells_were_made": "The learned potential PET-MAD-S 1.6 cooled 6 melts of about 99 atoms (starting temperature 4100 to 4500 K) at 91 to 99 K/ps, with its pressure corrected to DFT's, to 45% of their starting temperature, and then to 300 K in a few ps. VASP, in r²SCAN+rVV10 without spin, then relaxed each glass's atoms and volume at 0 K. Springs kept the hot anions from pairing. So fast a quench leaves more disorder than a real glass has, and the composition may really crystallise or unmix.", "cell": "Number 1 of 6. One cell's values scatter about the glass's.", "atoms_in_the_cell": {"Al": 6, "Hf": 25, "O": 65, "Si": 3}, "structure": {"method": "A learned potential's quench, last relaxed in r²SCAN+rVV10 by our DFT code.", "cubic_cell_side_angstrom": 10.51, "positions_angstrom": {"Al": [[8.02, 3.75, 8.65], [7.91, 8.65, 8.31], [5.28, 7.74, 2.82], [1.11, 8.87, 1.49], [1.14, 1.6, 9.44], [9.03, 0.82, 7.66]], "Hf": [[0.19, 0.74, 5.08], [3.09, 10.02, 3.85], [2.14, 1.83, 1.82], [3.62, 5.11, 2.56], [6.04, 0.88, 8.56], [4.91, 4.39, 7.8], [8.18, 1.47, 3.25], [8.53, 8.62, 3.13], [0.8, 4.47, 7.72], [4.75, 7.85, 7.6], [5.8, 0.27, 1.2], [0.53, 5.96, 2.37], [2.71, 6.39, 5.57], [6.08, 5.82, 4.98], [1.46, 8.9, 7.24], [6.0, 7.01, 0.03], [9.31, 7.13, 5.73], [3.01, 1.4, 6.75], [9.63, 6.89, 9.73], [5.64, 2.58, 4.46], [9.0, 3.62, 5.42], [6.31, 9.66, 5.53], [2.97, 9.96, 10.04], [2.32, 6.65, 9.74], [9.13, 0.01, 0.35]], "O": [[1.18, 0.06, 0.56], [1.58, 2.24, 5.59], [4.43, 6.52, 9.23], [7.62, 10.17, 7.49], [6.96, 0.94, 4.96], [2.55, 8.28, 0.51], [1.58, 2.74, 8.12], [5.49, 2.14, 10.3], [9.82, 7.1, 3.6], [8.98, 8.89, 9.68], [4.85, 10.28, 9.85], [6.34, 8.18, 8.88], [3.25, 8.21, 6.13], [4.93, 6.27, 1.59], [3.73, 3.25, 1.47], [2.04, 0.27, 8.33], [4.08, 1.33, 4.96], [8.9, 3.83, 10.12], [0.45, 4.51, 5.47], [1.97, 8.65, 3.03], [7.62, 2.11, 8.14], [9.48, 1.88, 6.35], [6.56, 4.73, 8.71], [2.24, 5.64, 1.13], [1.52, 0.77, 3.36], [2.06, 10.31, 5.7], [9.27, 4.31, 7.48], [2.29, 5.83, 7.62], [8.14, 5.58, 5.32], [9.9, 9.28, 1.74], [3.74, 4.08, 9.45], [9.03, 1.9, 1.4], [5.63, 8.63, 1.26], [8.25, 8.69, 5.16], [10.27, 10.05, 6.84], [5.07, 9.3, 3.88], [7.25, 0.34, 10.2], [2.89, 1.68, 10.24], [0.8, 7.35, 6.0], [9.35, 10.42, 3.91], [6.11, 1.72, 2.62], [3.67, 0.34, 1.91], [3.03, 4.25, 5.6], [1.98, 5.82, 3.75], [4.63, 2.23, 7.66], [4.64, 5.99, 6.58], [0.79, 7.88, 8.88], [0.73, 2.69, 0.44], [4.32, 6.7, 4.03], [7.9, 6.6, 0.18], [9.95, 1.02, 9.2], [5.05, 10.09, 7.08], [6.03, 3.93, 6.05], [7.59, 3.26, 4.06], [3.09, 8.53, 8.58], [6.2, 7.72, 6.13], [7.6, 10.2, 2.1], [0.54, 5.39, 9.45], [2.03, 3.41, 3.22], [9.93, 4.42, 1.95], [6.9, 7.26, 3.39], [9.92, 2.42, 4.02], [5.2, 4.37, 3.65], [8.83, 7.26, 7.72], [0.27, 7.24, 0.88]], "Si": [[4.06, 2.86, 10.43], [1.75, 3.65, 4.8], [9.74, 3.28, 0.83]]}}, "density": {"method": "The volume that VASP's r²SCAN+rVV10 gave after the learned potential's quench.", "known_error": "It was 4% from the measured density (root mean square) in 45 oxide glasses and dense films.", "g_per_cm3": 8.22}, "thermal_conductivity": {"method": "Calculated by the harmonic theory of Allen and Feldman, in r²SCAN+rVV10 without spin, by our plane-wave PAW DFT code. That relaxed the cell's atoms again at its volume, to 0.003 eV/Å, and found its force constants by perturbation theory, at 500 eV and Γ. They were interpolated to 4×4×4 wavevectors, with the long-ranged forces of the Born charges. A mode's diffusivity sums its couplings to the others by the heat flux, and we gave that sum's delta function a Gaussian's standard deviation of 1.3 meV, which is four spacings of the lower half of the modes. The modes have Bose–Einstein statistics, and the structure is frozen at every temperature. Anharmonicity, the long free paths of sound waves, any electrons' heat and a film's interfaces are left out.", "known_error": "It usually reads low, and it failed its check on films. For about 55 bulk oxide glasses at room temperature, it gave a median 0.8 of the measured value, and 0.65 to 1.1 for eight in ten. About a quarter of those were measured as diffusivities, which we multiplied by our own heat capacities. For 19 oxide and nitride films the median was 0.8 too, but that range was 0.5 to 1.6, and it predicted the changes between one laboratory's films no better than assuming none. In–Zn and In–Ga–Zn oxides read 0.45 to 0.75, and no oxide of Hf or Zr could be checked. Other temperatures are nearly unchecked, and the cold values can be much lower still, as Si₃N₄'s was at 100 K.", "at_300_k_w_per_m_k": 0.822, "along_x_y_and_z_at_300_k_w_per_m_k": [0.831, 0.788, 0.846], "by_temperature_w_per_m_k": {"100 K": 0.369, "150 K": 0.53, "200 K": 0.657, "250 K": 0.753, "300 K": 0.822, "400 K": 0.91, "500 K": 0.96, "600 K": 0.99}}, "dielectric_response": {"method": "Perturbation theory in r²SCAN+rVV10 by our DFT code, on a shifted 2×2×2 mesh, with the ions' part from the harmonic modes at Γ. One soft mode can dominate that part in a cell.", "known_error": "These weren't themselves checked against measurements. In 356 oxide cells both constants were a median 2% above those of a method in VASP, whose static constant erred by about 25% against measured oxides. That one was 1.6 to 1.8 times too high for five of nine films with much La or Zr, and only 0.4 to 0.6 of the four highest measured constants, those of Nb₂O₅, SrTa₂O₆, LaLuO₃ and a bismuth borate.", "electronic_dielectric_constant": 4.05, "static_dielectric_constant": 16.2, "mean_born_charges_e": {"Al": 3.02, "Hf": 4.93, "O": -2.34, "Si": 3.6}}, "run_times": ["r²SCAN+rVV10 relaxation, perturbation theory with a field and Allen–Feldman sums in our DFT code (99 atoms): 708 s on 16 vCPUs (AMD EPYC)."]}